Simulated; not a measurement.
{"what": "The least recoil energy that knocks AlF off a surface, as in sputtering and in the ion step of plasma atomic layer etching", "surface": "a rearranged form of amorphous Al₂O₃ with OH, then modified (OH replaced by F: 1 in the cell, or 0.9 per nm²)", "kick": "It's given to the group AlF, led by its Al, along the outward normal. All its atoms get the same velocity, whereas a real collision usually hits one. Of a recoil of the Al alone, only 59% would be the motion of the group as a whole, so its threshold could be quite different.", "series": "Other records change the material, its ending, the modifier, its coverage, the kicked atoms or the angle.", "method": "Born–Oppenheimer molecular dynamics in plane-wave PAW DFT, with r²SCAN in VASP, a cutoff of 400 eV and no dipole correction. It has Γ alone, Gaussian smearing of 0.08 eV, whose free energy it follows, and the PAW files Al, F, H and O.", "search": "The kicked atoms are given one common velocity, and the rest start still, at 0 K. Velocity Verlet moves them on VASP's forces, with no thermostat and a time step that keeps each move under about 0.1 Å. As bonds stretch, the electrons are solved again from spin-polarised starts, and a lower state is taken. A trial near the threshold then goes back to about where that state became the lower. The energy that it still gains is added to the outward motion of the kicked atoms and their ligands. A trial ends once the leading atom has turned back, or has come clear, with whatever it carries, by 2.5 Å more than the covalent radii's sum and at least 4 Å, or by 0.8 Å less once it's over the whole slab and pulled by under 0.2 eV/Å. One that does neither in 1.6 ps or 700 steps, or that nears the slab's next image, counts as not leaving. One that is clear counts as leaving if it has energy to spare. That is its kinetic energy along the normal, less the binding that remains and the numerical drift of the total energy, of which a hot molecule, or one with atoms that weren't kicked, is charged only its rise's share. The binding comes from the slab and the fragment calculated apart, each neutral and as it stands. Kicks are tried until one that takes it off and one that doesn't lie within 6%. That assumes that a stronger kick never does less, which can fail where the atom runs into others or can take them with it. Where that seemed likely, a weaker kick was tried too.", "limits": "This is one site and one direction, and counts only the first flight. What leaves is taken to be neutral, and the electrons stay in their lowest state that was found. Their total spin is free to change, which a real flight may be too quick for, and would then cost more. There are no vibrations, which would spread the threshold, and no spin–orbit coupling, which would lower it for a heavy open-shell atom. It isn't the ion energy at which sputtering begins, since an ion passes on only part of its energy, and that has to be turned outwards.", "check_against_measurements": "Three thresholds in r²SCAN were checked against electron-beam damage. A threshold's largest part is the energy to free an atom, which was checked by 24 elements' cohesive energies, without zero-point or spin–orbit terms. In r²SCAN those are a mean of 0.36 eV (6%) off, and the differences between elements 0.51 eV (25%), of which 94% have the right sign. The three thresholds meet the marks that were set beforehand, and those differences miss theirs, of 20%. Neither check has a surface of this sort, so it's unchecked.", "slab": "Al₃₆FH₁₃O₆₀, over 111 Å². The slab was cut from a glass that the learned potential PET-MAD-S 1.6 quenched from the melt, and that r²SCAN+rVV10 relaxed to zero stress. Its lower part is held, and carries three split water molecules. That potential placed the water, and annealed the slab, and r²SCAN+rVV10 then chose among several forms. This is one patch of 1.1 nm² of one glass, whose sites differ from each other and from other patches'. All that, and any count in its name, describes the surface as it was first made. A further search with nothing added, on learned potentials and then in DFT, found a rearranged form, which is the start here. Its energy against the first, in eV a cell, is -0.96 in r²SCAN+rVV10, -0.97 in RPBE and -1.06 in rev-vdW-DF2. Back bonds broken: 7 Al–O. New ones: 8 Al–O. It has 2 fewer OH and 1 more H₂O. Some H has gone into the slab, down to 3.7 Å under its top cation. A real surface needn't have this form. The modified layer is the lowest, in r²SCAN+rVV10 in our DFT code, of those that learned potentials proposed after 4,482 trial structures. A plasma leaves a layer that is less ordered, and often thicker. Its lattice is r²SCAN+rVV10's, from our DFT code. Its free atoms were relaxed in r²SCAN in VASP, to a largest force of 0.03 eV/Å.", "threshold_in_r²SCAN": {"eV": 20.8, "between_eV": [20.47, 21.08], "found": "as the middle of those two kicks, to within 1.5%", "the_Al_leaves_just_above_it_as": "AlF(OH)"}, "the_kicked_atoms": {"about": "In r²SCAN, before the kick. Bonds are judged by distance, up to 1.25 times the covalent radii's sum, but none is counted between a compound's cations, and only one for an H on a non-metal. Bader's charges scatter by about 0.1 e between like atoms.", "kicked_mass_Da": 46.0, "depth_of_the_Al_under_the_highest_atom_Å": 2.58, "bonds_to_the_rest_Å": {"Al–O": [1.8, 1.82, 1.83]}, "bonds_within_the_group_Å": {"Al–F": [1.69]}, "Bader_charges_e": {"the_kicked_Al": 2.48, "the_whole_group": 1.62, "mean_of_the_atoms_that_hold_it": {"O": -1.66}}, "the_slab's_gap_on_these_k_points_eV": 4.24}, "frozen_removal_energy": {"about": "The energy to take the kicked atoms far away with every atom frozen, theirs and the slab's, as single points on the r²SCAN structure. The slab and the free atoms are each neutral, and each the lowest that a few starting spins led to. The other methods start from r²SCAN's electronic states, and only rVV10 has long-range dispersion. Nothing relaxes, so it's more than a desorption energy.", "eV": {"r²SCAN": 11.49, "r²SCAN+rVV10": 11.7, "PBEsol": 10.96, "RPBE": 9.72, "HSE06": 11.48}, "the_methods": "agree that it costs energy", "spread_eV": 1.98, "spread_%_of_r²SCAN's": 17.2, "moments_in_r²SCAN_μB": {"free AlF": 0, "the slab that is left": 2.0}}, "trials_in_r²SCAN": [{"kick_eV": 16.38, "outcome": "the Al turned back", "after_fs": 232, "steps_calculated": 174, "highest_rise_of_the_group's_centre_Å": 4.11, "drift_of_the_total_energy_%_of_the_kick": 2.9}, {"kick_eV": 20.47, "outcome": "the Al turned back", "after_fs": 208, "steps_calculated": 186, "highest_rise_of_the_group's_centre_Å": 4.49, "gained_by_changes_of_spin_state_eV": 0.03, "drift_of_the_total_energy_%_of_the_kick": 2.5}, {"kick_eV": 21.08, "outcome": "AlF(OH) leaves", "after_fs": 126, "steps_calculated": 105, "highest_rise_of_the_group's_centre_Å": 5.08, "kinetic_energy_along_the_normal_eV": 0.93, "binding_that_remains_eV": 0.14, "spare_eV": 0.76, "gained_by_changes_of_spin_state_eV": 0.04, "drift_of_the_total_energy_%_of_the_kick": 0.3}, {"kick_eV": 21.7, "outcome": "AlF(OH) leaves", "after_fs": 128, "steps_calculated": 114, "highest_rise_of_the_group's_centre_Å": 5.63, "kinetic_energy_along_the_normal_eV": 1.48, "binding_that_remains_eV": 0.16, "spare_eV": 1.24, "gained_by_changes_of_spin_state_eV": 0.02, "drift_of_the_total_energy_%_of_the_kick": 0.8}, {"kick_eV": 22.89, "outcome": "AlF leaves", "after_fs": 120, "steps_calculated": 102, "highest_rise_of_the_group's_centre_Å": 6.49, "kinetic_energy_along_the_normal_eV": 3.19, "binding_that_remains_eV": 0.06, "spare_eV": 3.11, "gained_by_changes_of_spin_state_eV": 0.02, "drift_of_the_total_energy_%_of_the_kick": 0.0}, {"kick_eV": 25.59, "outcome": "AlF leaves", "after_fs": 84, "steps_calculated": 79, "highest_rise_of_the_group's_centre_Å": 5.96, "kinetic_energy_along_the_normal_eV": 8.1, "binding_that_remains_eV": 0.07, "spare_eV": 8.01, "gained_by_changes_of_spin_state_eV": 0.01, "drift_of_the_total_energy_%_of_the_kick": 0.1}], "the_slowest_flight_that_left": {"about": "In r²SCAN, after the kick of 21.08 eV. The rise, the kinetic energy and the pull are along the normal, for the centre of mass of the kicked atoms with any ligands that hung on them, less any that have broken away. Their moment is that within the PAW spheres, which hold only part of it.", "columns": ["fs", "rise_Å", "kinetic_energy_eV", "the_cell's_potential_energy_eV", "pull_back_eV_per_Å", "moment_μB"], "rows": [[5.76, 0.53, 19.46, 1.59, 5.21, 0.0], [11.67, 1.05, 16.32, 4.38, 6.69, 0.0], [17.9, 1.54, 13.08, 6.92, 6.39, 0.0], [25.5, 2.06, 9.99, 9.01, 5.26, 0.0], [33.65, 2.56, 7.85, 10.44, 3.77, 0.19], [42.03, 3.01, 6.18, 11.18, 3.64, 0.21], [52.58, 3.5, 4.24, 12.06, 4.12, 0.2], [67.35, 4.03, 2.12, 12.08, 3.68, 0.2], [87.64, 4.52, 0.9, 13.45, 1.45, 0.2], [120.75, 5.01, 0.38, 14.18, -0.35, 0.29]], "hardest_pull_eV_per_Å": 6.76, "at_a_rise_of_Å": 1.21, "as_AlF(OH)_comes_clear": {"angle_from_the_normal_deg": 57, "kinetic_energy_of_its_sideways_motion_eV": 2.22, "kinetic_energy_of_its_rotation_and_vibration_eV": 1.01, "kinetic_energy_of_the_slab_eV": 3.16, "largest_move_of_an_atom_of_the_slab_Å": 1.56}}, "tests_of_the_method": {"The frozen removal energy in r²SCAN on a shifted 2×2 mesh": {"eV": 11.5, "difference_eV": 0.02, "difference_%": 0.2}}, "structure": {"about": "In Å, with atoms counted from 0.", "cell": [[10.363, 0.0, 0.0], [-0.074, 10.699, 0.0], [0.0, 0.0, 25.9]], "symbols": ["Al", "Al", "O", "O", "O", "Al", "O", "Al", "O", "O", "O", "Al", "O", "O", "O", "Al", "O", "Al", "Al", "Al", "Al", "O", "O", "O", "O", "Al", "O", "O", "O", "Al", "O", "Al", "O", "Al", "Al", "O", "O", "O", "O", "Al", "O", "O", "Al", "O", "H", "H", "O", "H", "H", "O", "H", "H", "Al", "Al", "O", "O", "O", "O", "O", "Al", "Al", "Al", "O", "O", "Al", "O", "Al", "Al", "Al", "O", "Al", "O", "O", "Al", "O", "O", "Al", "Al", "O", "Al", "O", "Al", "Al", "Al", "Al", "Al", "O", "O", "O", "O", "O", "O", "O", "O", "O", "O", "O", "O", "O", "O", "O", "H", "H", "O", "H", "H", "H", "H", "H", "F"], "positions": [[1.776, 5.05, 4.104], [1.059, 2.227, 4.485], [7.309, 9.059, 3.923], [9.895, 2.857, 3.856], [2.843, 6.349, 4.106], [8.641, 10.293, 4.097], [2.407, 3.369, 4.13], [9.449, 4.684, 4.081], [7.394, 1.112, 4.008], [9.609, 8.793, 4.656], [0.419, 4.942, 5.326], [3.141, 7.388, 5.432], [5.21, 2.731, 4.013], [3.776, 9.044, 5.201], [1.708, 0.529, 4.281], [8.071, 7.672, 4.858], [9.387, 0.712, 5.424], [8.473, 2.212, 4.85], [3.864, 3.176, 5.336], [5.698, 9.097, 4.78], [2.936, 10.63, 5.5], [1.593, 7.613, 6.329], [4.031, 1.361, 5.509], [7.882, 4.029, 4.639], [8.667, 6.339, 3.703], [10.305, 8.272, 6.16], [9.011, 7.104, 6.36], [6.329, 7.542, 5.528], [4.096, 6.629, 6.674], [0.954, 4.024, 6.782], [0.801, 2.328, 6.245], [0.226, 0.58, 6.739], [2.728, 4.054, 6.619], [5.694, 1.061, 4.626], [6.879, 4.149, 6.114], [1.936, 10.629, 6.955], [9.971, 9.604, 7.252], [5.972, 10.427, 5.972], [5.134, 4.168, 6.174], [5.875, 6.843, 7.183], [7.274, 5.504, 7.122], [7.605, 2.534, 6.503], [4.009, 4.947, 7.604], [0.467, 5.129, 2.828], [0.559, 4.656, 2.0], [9.216, 6.821, 3.071], [5.081, 10.394, 3.52], [5.632, 10.403, 2.731], [5.85, 3.325, 3.611], [9.748, 10.666, 2.761], [9.607, 0.713, 2.198], [1.074, 0.032, 3.696], [8.954, 5.983, 7.776], [1.762, 7.215, 8.047], [10.016, 4.482, 7.886], [5.202, 5.759, 8.672], [2.459, 5.698, 8.548], [9.821, 1.308, 8.263], [0.063, 7.077, 8.522], [5.992, 10.044, 7.668], [10.233, 4.344, 9.682], [2.733, 10.359, 8.502], [8.689, 5.621, 9.685], [2.447, 8.635, 8.895], [9.069, 9.972, 8.774], [6.179, 8.336, 8.217], [8.017, 1.762, 8.027], [6.191, 2.707, 10.631], [0.454, 1.642, 9.91], [4.533, 10.517, 8.613], [4.95, 5.636, 10.415], [2.114, 11.68, 9.473], [6.909, 2.496, 9.096], [3.187, 2.657, 9.818], [3.622, 4.25, 10.698], [8.566, 8.463, 9.672], [6.811, 8.315, 9.905], [2.688, 8.323, 10.666], [7.605, 0.013, 8.196], [8.761, 2.824, 12.079], [-0.756, 2.922, 10.563], [2.326, 5.339, 10.287], [4.84, -0.013, 10.438], [7.896, 10.797, 11.333], [9.892, 7.118, 10.284], [7.6, 5.662, 11.148], [1.169, 12.123, 11.714], [11.01, 5.621, 10.696], [3.39, 6.729, 10.86], [3.609, -0.972, 11.157], [7.376, 1.776, 11.716], [8.389, 4.527, 12.451], [8.84, 6.936, 11.838], [1.447, 3.309, 9.569], [9.734, 2.064, 13.303], [4.673, 1.736, 10.696], [6.247, 4.435, 11.042], [6.31, 6.912, 10.831], [9.426, 10.838, 10.378], [0.867, 8.296, 11.041], [6.421, 9.959, 10.651], [9.097, 5.042, 12.869], [12.26, 0.714, 11.812], [4.192, 3.152, 8.422], [5.116, 2.84, 8.387], [8.587, 7.744, 12.308], [9.359, 1.42, 13.913], [11.014, 1.551, 12.517], [0.473, 9.176, 11.183], [8.263, 9.92, 12.728]], "held_atoms": [0, 1, 2, 3, 4, 5, 6, 7, 8, 9, 10, 11, 12, 13, 14, 15, 16, 17, 18, 19, 20, 21, 22, 23, 24, 25, 26, 27, 28, 29, 30, 31, 32, 33, 34, 35, 36, 37, 38, 39, 40, 41, 42, 43, 44, 45, 46, 47, 48, 49, 50, 51], "kicked_atoms": [83, 109], "direction_of_the_kick": [0, 0, 1], "moves_of_over_0.2_Å_by_the_end_of_the_trial_at_21.08_eV": {"Al 60": [-0.04, -0.17, 0.18], "O 62": [-0.1, -0.5, 0.15], "Al 64": [0.05, -0.2, 0.04], "Al 66": [0.04, -0.04, 0.25], "Al 67": [-0.05, -0.14, 0.48], "Al 68": [0.22, -0.26, -0.01], "O 71": [0.25, 0.18, -0.12], "O 72": [0.25, -0.13, 0.55], "O 75": [0.03, -0.14, 0.14], "Al 79": [-0.05, -0.25, 0.18], "O 80": [0.3, -1.0, 0.71], "Al 83": [0.45, 2.85, 5.02], "Al 85": [-0.02, -0.23, 0.15], "O 86": [0.41, -0.68, 0.62], "O 89": [-0.22, 0.06, -0.01], "O 90": [-0.18, 0.4, 0.79], "O 91": [0.41, -0.26, 0.14], "O 92": [0.06, -0.27, 0.11], "O 93": [-0.19, -0.12, 0.31], "O 94": [-0.69, -0.52, 2.46], "O 96": [-0.16, -0.06, 0.25], "O 98": [1.28, -0.63, -0.64], "O 100": [-0.52, -0.4, -0.07], "H 101": [0.52, -0.28, -0.12], "H 102": [0.38, -0.58, 0.04], "H 104": [0.09, 0.14, 0.18], "H 105": [0.13, -0.4, 0.3], "H 106": [-0.39, -0.69, 1.35], "H 107": [0.47, -1.43, 0.34], "H 108": [0.09, 0.28, -0.82], "F 109": [-0.59, 3.3, 5.17]}}, "run_times": ["r²SCAN relaxation in VASP (110 atoms): 290 s on 32 vCPUs (Intel Xeon).", "single point in VASP (r²SCAN), 8 runs (106 to 110 atoms): 89 to 1,331 s each on 32 vCPUs (AMD EPYC, Intel Xeon).", "single points of a free atom or molecule in VASP, in several spin states (r²SCAN), 5 runs (2 to 4 atoms): 36 to 66 s each on 16 vCPUs (AMD EPYC, Intel Xeon).", "a leg of a r²SCAN trajectory in VASP, 17 runs (110 atoms): 701 to 4,961 s each on 32 vCPUs (AMD EPYC, Intel Xeon).", "single points in VASP (r²SCAN, r²SCAN+rVV10, PBEsol, RPBE), 2 runs (108 to 110 atoms): 125 to 636 s each on 32 vCPUs (Intel Xeon).", "single points of a free atom or molecule in VASP, in several spin states (r²SCAN, r²SCAN+rVV10, PBEsol, RPBE) (2 atoms): 53 s on 16 vCPUs (AMD EPYC).", "r²SCAN single point in VASP, with Bader's charges by critic2 (110 atoms): 86 s on 32 vCPUs (Intel Xeon).", "single points in VASP (r²SCAN, HSE06), 2 runs (108 to 110 atoms): 401 to 2,061 s each on 32 vCPUs (AMD EPYC).", "single points of a free atom or molecule in VASP, in several spin states (r²SCAN, HSE06) (2 atoms): 44 s on 16 vCPUs (AMD EPYC)."]}